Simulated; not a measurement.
{"formula": "MgB9N", "space_group": "R-3m", "property": "lattice thermal conductivity", "of": {"temperature_K": 300}, "method": {"name": "the phonons' Boltzmann equation with three-phonon, four-phonon and isotope scattering, and wave-like tunnelling between branches, on forces from r²SCAN", "program": "The DFT code, phono3py 4.13 and FourPhonon 1.3, with our own scripts for the force constants", "known_error": "Our test against measurement left out runs that failed such a check."}, "notes": ["Wavevectors q are in the reciprocal axes of the conventional cell.", "The remaining notes are on the crystal's structure and ground state.", "The gap in r²SCAN is typically 20 to 30% too narrow, by our tests."], "caution": "Some of these results are doubtful; see the notes after them.", "structure": {"cell": {"a": 5.478, "c": 19.987}, "sites": [["Mg", "6c", 0, 0, 0.1959], ["B", "18h", 0.1059, 0.8941, 0.5361], ["B", "18h", 0.1078, 0.8922, 0.0676], ["B", "18h", 0.1562, 0.8438, 0.6827], ["N", "6c", 0, 0, 0.3004]], "relaxed_in": "r²SCAN", "starting_structure": "a measured one from the Crystallography Open Database"}, "values": {"conductivity_W_per_m_K": null}, "ground_state": {"method": "r²SCAN", "program": "dft", "energy_above_hull_meV_per_atom": 0, "magnetic_order": "none"}, "notes_on_the_results": {"notes": ["The conductivity isn't settled, since the mesh of phonons is too coarse for it.", "The solution itself came to 11.3 W/(m K), as a mean over directions. That and the figures below may be far off, and count as no values. The force constants were fitted to the forces in 64 randomly displaced supercells, with Born charges found by perturbation theory with r²SCAN.", "By direction, the solution came to 10.4 W/(m K) in the plane of a and b, and 13.1 along c.", "The heat capacity is 2.44 MJ/(m³ K). In displacements as large as classical thermal motion's, the cubic forces are 12% of the harmonic ones. The strongest bonds set that figure, which says little of a loosely held atom. Over all the modes, most of which carry little heat, the phonons' widths are on average 1.7% of their frequencies. Four-phonon collisions make 10% of the scattering of those that carry the heat.", "Half of the heat is carried by phonons below 195 cm⁻¹, and nine tenths below 604, in a spectrum that reaches 1209 and whose widest gap runs from 949 to 1038. Half is carried by free paths of over 14 nm, in modes that hold 1.5% of the heat capacity. Half is carried by phonons that are faster than 5.7 km/s, and half by those that live longer than 3.4 ps. These medians follow whichever modes still carry the heat, so more scattering can raise them.", "By frequency, in steps of 100 cm⁻¹ from zero, the shares of the heat are 21, 29, 12, 11, 10, 6 and 7%, with 4% above 700. By branch, counted from the lowest at each wavevector, the first 6 carry 4, 21, 20, 4, 2 and 5%, and the other 60 together 45%.", "These are the 8 modes with the largest shares of the heat on this mesh of 225 wavevectors, each with its number of equivalent wavevectors, its frequency, speed and lifetime, and their joint share: branch 3 at q = (0, 0, 1/3), ×2, 67 cm⁻¹, 12 km/s, 78 ps, 14.8%; branch 2 at q = (1/5, 0, 0), ×6, 111 cm⁻¹, 7.1 km/s, 14 ps, 9.1%; branch 2 at q = (1/5, 0, 1/3), ×6, 116 cm⁻¹, 5.8 km/s, 10 ps, 3.9%; branch 3 at q = (0, 0, 2/3), ×2, 128 cm⁻¹, 9.8 km/s, 24 ps, 3.6%; branch 2 at q = (0, 1/5, 1/3), ×6, 110 cm⁻¹, 6.4 km/s, 6.9 ps, 3.2%; branch 2 at q = (0, 0, 1/3), ×2, 45 cm⁻¹, 7.8 km/s, 32 ps, 2.7%; branch 1 at q = (0, 0, 1/3), ×2, 45 cm⁻¹, 7.8 km/s, 32 ps, 2.7%; branch 6 at q = (1/5, 0, 1), ×6, 210 cm⁻¹, 6.7 km/s, 5.0 ps, 1.5%. The modes nearest Γ also stand for the longer waves that the mesh misses, so their shares, and those of the lowest frequencies, depend on the mesh.", "It would be 12% higher without four-phonon scattering, 18% higher with one isotope of each element, and the same by relaxation times. Tunnelling between modes gives 6% of it, or 0.69 W/(m K), which is left out of the shares of the heat above. Tunnelling isn't calculated again for any figure in grains, with one isotope or without four-phonon scattering. Our own correction for the longest sound waves, which phono3py's mesh samples poorly, has taken 4% off the conductivity. In grains of 100 nm, whose walls scatter every phonon, it is 7.91 W/(m K), or 70% as much.", "A separate calculation of its harmonic spectrum, by frozen waves, found no imaginary mode at its own wavevectors."]}, "run_times": {"this_property": ["Drawing of randomly displaced supercells: 2 s on 4 vCPUs (AMD EPYC).", "r²SCAN single point, 66 runs: from 4 s (66 atoms, 2×2×2 k-mesh) to 20 s (110 atoms, 6 k-points) on 16 vCPUs (AMD EPYC), summing to 10 min.", "r²SCAN single point, 2 runs (66 atoms, 6 k-points): 8 to 9 s each on 4 vCPUs (AMD EPYC).", "r²SCAN DFPT permittivity and Born charges with their ground state (22 atoms, 108 k-points, 144-point k-mesh for the field's response in a reduced basis): 63 s on 16 vCPUs (AMD EPYC).", "phono3py and FourPhonon, phonon Boltzmann transport with three-phonon scattering and randomly sampled four-phonon processes, after a fit of force constants to given forces (22 atoms, 225 three-phonon q-points): 3.2 min on 16 vCPUs (AMD EPYC).", "Together these used 3.9 vCPU-hours."]}}